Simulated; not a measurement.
{"property": "XPS core-level shifts at a defect", "host": "monoclinic HfO₂", "formula": "HfO2", "space_group": "P2_1/c", "defect": "W on a site of Hf", "symbol": "W_Hf(+2)", "charge": 2, "series": ["Core-level shifts of the host's atoms around a guest on a site of Hf in monoclinic HfO₂"], "method": "Every value is calculated by DFT, and not measured, in the plane-wave PAW program VASP 6.6.1. The cell has 144 sites, on a lattice from r²SCAN in our DFT code, with one mean-value k-point, a cutoff of 410 eV and the PAW files Hf_sv_GW, O and W_sv. The start is the lowest state of this charge in an earlier search of many sites, shapes and spins, in r²SCAN and HSE06. Its relaxation is in the meta-GGA r²SCAN, as a closed shell. That state's bonds, charges and core levels are used to choose at most three atoms, within 5.5 Å of the defect. On that structure, r²SCAN, the screened hybrid HSE06 and the GGA PBEsol give each one's binding energy as the difference of two total energies (ΔSCF), without and with a whole core hole. Its electron leaves the cell, the valence electrons relax, and the atoms and the other core electrons are held. The hole has no spin, and there is no spin–orbit coupling. Such an energy holds a constant of the PAW file, so only its shift is given, from a reference in the same supercell. Our own code aligns each cell with the perfect one by its far atoms' core levels, and takes out the potential of a charged defect's images, as Kumagai and Oba's point charges (Phys. Rev. B 89, 195205) in the crystal's calculated static permittivity. Bader charges are from critic2, with the smooth valence density summed in the whole density's basins, so they can differ from all-electron ones. The warm-ups start from neutral atoms' density, which in a charged cell draws a harmless warning from VASP's mixer (BRMIX).", "definitions": "A positive shift is to a higher binding energy. It's that between two peaks of one sample, with one Fermi level, in the limit of few defects. A defect that moves the Fermi level also moves all the peaks together, which isn't counted. A charged defect's own potential is counted, with no screening by free carriers or by a nearby defect of the other sign. The initial-state part is from the Kohn–Sham core level in the ground state, and the screening part is the rest, which is negative where the electrons screen the hole better than at the reference. The final state is the one that an SCF with a closed shell reached, and there are no satellites, widths or intensities. Few atoms lie beside a dilute defect, so a shift doesn't show that its peak could be seen. A small v is a vacancy.", "lab_check": "This method missed its lab check, whose mark was a mean miss of 25%. On 36 shifts of a host's atom with one or two known bonds changed, r²SCAN's mean miss was 0.63 eV, or 56% of the measured shifts' mean size (59% in HSE06 and 52% in PBEsol). Of the 34 that were measured at 0.3 eV or more, it gave 33 the right sign and 1 almost no shift, but it gave the smaller shift of Si–H in silicon the wrong sign. All are lines of O, C, Si, Ge or As, so no metal's line was checked, and none was measured at a lone defect in a bulk crystal. They are of the same bond at a surface, at an interface or in a film, where its strain, screening and charge differ. Our shift was too large in 13 of the 14 where our defect was charged (mostly O–H), and too small in 15 of the 22 where it was neutral. On 6 shifts between two forms of a guest, mostly in heavily doped or implanted samples, r²SCAN's mean miss was 2.55 eV (89%), with every sign right. Most of that miss is from two shifts in SiO₂ between forms of opposite charge, which it made about 2.5 times too large.", "known_error": "In our tests in r²SCAN, a cell about twice as large moved 35 shifts at 16 charged defects by a mean 0.02 eV (1.5% of their mean size) and at most 0.08, and 12 shifts at 6 neutral ones by a mean 0.04 eV (6%) and at most 0.15, at a deep defect in silicon. A cutoff of 600 eV with harder PAW files for the light elements moved 20 shifts by a mean 0.01 eV (0.7%). Like atoms' core levels in the perfect cells differ by up to 0.04 eV, and mostly by under 0.01, so a shift of under 0.1 eV means little. Searching 61 defects again, with three times the random moves, found a lower state at 7 of their 183 stable charges (4%).", "notes": ["W's own line isn't given, as this defect is the reference for W's other forms in this crystal.", "In our tests on a few gas molecules, this PAW file for Hf, with its frozen core, made Hf 4f shifts from the HfO₂ molecule's line about 0.3 eV (19%) larger than all-electron ΔSCF's in PySCF."], "lines": [{"line": "O 1s", "atom": "O2", "which": "the O whose bonds the defect changes most, or one of several such, which is on or near a site of its own, 1.9 Å from the nearest part of the defect", "neighbours_in_r²SCAN": "1 W at 1.87 Å and 2 Hf at 2.20 to 2.26 Å", "Bader_charge_in_r²SCAN_e": -1.15, "against": "the line of O on the same kind of site in the perfect crystal", "shift_eV": {"r²SCAN": 1.36, "HSE06": 1.43, "PBEsol": 1.28}, "shift_from_the_mean_line_of_all_its_sites_eV": {"r²SCAN": 1.11, "HSE06": 1.17, "PBEsol": 1.04}, "agreement_between_methods": "The three methods agree on the sign. They span 0.15 eV, or 11% of their mean size.", "parts_in_r²SCAN_eV": {"initial_state": 1.76, "screening": -0.4}, "alignment_and_images_included_in_r²SCAN_eV": 0.35, "reference_sites_in_r²SCAN": [{"share": 0.5, "neighbours": "4 Hf at 2.14 to 2.25 Å", "Bader_charge_e": -1.35, "shift_from_the_mean_eV": 0.24}, {"is_this_atom's": true, "share": 0.5, "neighbours": "3 Hf at 2.04 to 2.14 Å", "Bader_charge_e": -1.29, "shift_from_the_mean_eV": -0.24}]}, {"line": "Hf 4f", "atom": "Hf17", "which": "of the Hf at and around the defect, the one with the largest initial-state shift, which is on or near a site of its own, 3.9 Å from the nearest part of the defect", "neighbours_in_r²SCAN": "7 O at 2.03 to 2.21 Å", "Bader_charge_in_r²SCAN_e": 2.67, "against": "the line of Hf in the perfect crystal", "shift_eV": {"r²SCAN": 0.54, "HSE06": 0.56, "PBEsol": 0.52}, "agreement_between_methods": "The three methods agree on the sign. They span 0.04 eV, or 7% of their mean size.", "parts_in_r²SCAN_eV": {"initial_state": 0.55, "screening": -0.01}, "alignment_and_images_included_in_r²SCAN_eV": 0.33, "reference_sites_in_r²SCAN": [{"neighbours": "7 O at 2.04 to 2.25 Å", "Bader_charge_e": 2.65}]}], "structure_in_r²SCAN": {"shape": "One W lies on a 7-fold site of Hf, with 7 O at 1.87 to 2.19 Å.", "largest_force_eV_per_Å": 0.03, "triplet_above_the_closed_shell_at_this_structure_and_k_point_eV": 2.99, "nearest_and_most_shifted_atoms": {"columns": "atom, x, y and z (Å from the defect's middle), Bader charge (e), and initial-state shift (eV; Hf 4f and O 1s) from its own site in the perfect crystal, or for one of the defect's own atoms from its reference", "rows": ["W1 0.000 0.000 0.000 +3.05 –", "O2 1.111 -1.366 -0.644 -1.15 +1.76", "O3 1.556 1.062 0.249 -1.17 +1.43", "O4 -0.597 1.378 -1.283 -1.25 +1.22", "O5 -1.484 -1.025 0.884 -1.26 +1.15", "O6 0.678 -0.582 1.821 -1.22 +1.07", "O7 -1.092 -0.985 -1.584 -1.29 +0.87", "O8 -1.033 1.509 1.197 -1.31 +0.62", "Hf9 2.462 0.452 2.212 +2.66 +0.52", "Hf10 0.402 -2.155 -2.643 +2.66 +0.48", "Hf11 -0.444 -2.163 2.637 +2.66 +0.48", "Hf12 -2.256 -2.591 -0.443 +2.65 +0.37", "Hf13 -2.236 2.617 -0.400 +2.66 +0.39", "Hf14 -2.679 0.476 2.203 +2.65 +0.35", "Hf15 -1.813 0.446 -3.055 +2.66 +0.40", "O16 -3.406 1.127 0.321 -1.29 +0.36", "Hf17 2.895 2.645 -0.459 +2.67 +0.55"]}, "primitive_cell_Å": ["5.1136 0.0000 -0.0068", "0.0000 5.1816 0.0000", "-0.8647 0.0000 5.2237"], "supercell_matrix": [[-1, 2, -1], [1, 2, 1], [2, -1, -1]], "nearest_image_Å": 12.4}, "run_times": ["r²SCAN relaxation in VASP, with core levels and a triplet's single point (144 atoms): 991 s on 16 vCPUs (Intel Xeon).", "r²SCAN relaxation of the perfect cell in VASP, with core levels and Bader charges (144 atoms): 341 s on 16 vCPUs (AMD EPYC).", "r²SCAN single point in VASP, and its Bader charges in critic2, 2 runs (144 atoms): 242 to 274 s each on 16 vCPUs (AMD EPYC, Intel Xeon).", "r²SCAN single points without a core hole and with each, in VASP, from a semilocal warm-up, 3 runs (144 atoms): 580 to 891 s each on 16 vCPUs (AMD EPYC).", "HSE06 single point without a core hole, in VASP, from a semilocal warm-up, 2 runs (144 atoms): 1,089 to 1,096 s each on 16 vCPUs (Intel Xeon).", "HSE06 single point with a core hole, in VASP, from a semilocal warm-up, 5 runs (144 atoms): 1,254 to 1,858 s each on 16 vCPUs (AMD EPYC, Intel Xeon).", "PBEsol single points without a core hole and with each, in VASP, from a semilocal warm-up, 3 runs (144 atoms): 370 to 576 s each on 16 vCPUs (AMD EPYC).", "PBEsol single point without a core hole, in VASP, from a semilocal warm-up (144 atoms): 222 s on 16 vCPUs (AMD EPYC)."]}